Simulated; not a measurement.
{"material": "amorphous SiO₂/largely crystalline HfO₂ with an oxide layer of 75% Sn and 25% Nd", "family": "dipole layers between amorphous silica and largely crystalline hafnia", "design": {"dopant": "Sn", "codopant": "Nd", "share": 25}, "added_cations_1e14_per_cm2": {"Nd": 1.81, "Sn": 5.44}, "method": "Learned potentials made this structure. NEP89 quenched the two films, and PET-MAD relaxed them, and then, with every mass set to 25 u, melted the middle of the stack at 5000 K, held it at 3200 K for 4.5 ps, cooled it to 1400 K in 9 ps and then to 100 K, and relaxed it. r²SCAN in our DFT code at 500 eV (PAW, Γ point, dipole correction) then relaxed it for up to 12 steps, towards 0.12 eV/Å. Atoms tagged 0 stayed where the potentials put them, and those tagged 2 moved as one body. The undoped stacks' and crystalline oxides' values were calculated beforehand in our DFT code, with the same PAW files. A threshold shift is the vacuum step of a blank, which is the same stack with a layer of HfO₂, less this stack's. The learned potential is poor for open 4f shells, so it melted La in place of Nd, and only the DFT relaxation tells the two apart. There Nd is trivalent, with its 4f electrons held in the core, so their levels are left out of the gap.", "check_against_measurements": "This method missed its check: for six elements, differences between mean shifts were 0.32 V off, where 0.25 was allowed and predicting no change gives 0.44. That supports a large change's direction, and not its size. The other quantities are unchecked. No measured shift was compared for Nd. No measured shift was compared for Sn.", "limits": "There is no silicon channel, gate metal or fixed charge, and the layer was put at the interface by hand. The potentials have no explicit long-range electrostatics. PET-MAD's energies favour large dipoles more than r²SCAN's do, so it probably exaggerates differences between layers. The slab's free faces can set its gap. The melt's height is fixed by an assumed volume for each oxide, which the added thickness mostly repeats.", "note": "This is one small glass. Its step scatters from glass to glass by 0.6 to 1.2 V, depending on the layer, so only the mean of many is a prediction. A state's shares are as our DFT code divides it among the atoms, and another division would give other shares.", "caution": "Some of these results are doubtful; see the notes after them.", "zero_of_the_shifts": "The blank only adds HfO₂ to HfO₂, which should shift nothing, yet its vacuum step lies 0.26 ± 0.05 V from that of the stack with no layer, for an unknown cause. So the zero of these shifts is unsure by about that much, and those from the blank were mostly more negative than the measured ones. This layer's mean shift is negative from the blank and positive from the stack with no layer, so the calculation doesn't show which way it moves a threshold.", "threshold_shift_of_all_cells_V": {"mean": -0.174, "standard_error": 0.07, "cells": 122, "mean_from_the_stack_with_no_layer": 0.072}, "r2SCAN": {"vacuum_step_hafnia_less_silica_eV": -2.303, "slab_gap_eV": 2.546, "highest_filled_state_shares": {"Si": 0.02, "O": 0.96, "Hf": 0.0, "Nd": 0.01, "Sn": 0.01}, "lowest_empty_state_shares": {"Si": 0.02, "O": 0.53, "Hf": 0.03, "Nd": 0.01, "Sn": 0.41}, "threshold_shift_V": 0.437, "largest_force_left_eV_per_angstrom": 0.108, "dopants": {"Nd": {"effective_coordination_number": 5.1, "oxygen_bond_angstrom": 2.375, "share_of_its_oxygens_on_Si": 0.33, "share_of_its_oxygens_on_Hf": 0.42}, "Sn": {"effective_coordination_number": 4.74, "oxygen_bond_angstrom": 2.021, "share_of_its_oxygens_on_Si": 0.46, "share_of_its_oxygens_on_Hf": 0.42}}, "Si_O_Si_bridges": 40, "oxygens_on_one_Si": 16, "O_O_bonds": 0}, "structure_from_the_learned_potentials": {"cell_angstrom": [10.5, 10.5, 29.0], "elements": "Si O O O O Si O Si O O O O O O O O Si O O O O Si Si O Si Si Si Si O O O O O O O O O Si O O O Si Si O O O Si O Si Si Si Si O O Si O O O O O O O Si Si O O Si Si O Si O O O O O O O Hf O O O O O O Hf Hf Hf Hf Hf Hf Hf O O Hf Hf Hf Hf Hf Hf Hf Hf Hf Hf O O O O O Hf O O O Hf O O Hf O O O O O O O O O O O O O Hf O O Hf O O O O O Hf O O O O O O O Nd Sn O O O O Sn Sn O O O Sn O O Sn Sn O O O Nd O", "tags": "00000110011001011111111110001000100000011011111001110100100101001111111022111212111212111222212111111221221221112122111222122212221122221112211211111111111111111111111", "positions_angstrom": [[9.438, 1.567, 7.163], [3.667, 6.087, 7.322], [10.252, 8.343, 5.542], [7.912, 2.169, 7.316], [0.241, 3.894, 8.444], [3.611, 9.058, 16.731], [7.065, 8.309, 15.034], [0.986, 3.529, 7.07], [6.335, 0.138, 7.077], [7.006, 5.505, 11.049], [4.363, 2.073, 11.154], [3.45, 8.221, 8.845], [4.907, 9.695, 5.185], [0.709, 1.247, 11.272], [9.073, 8.654, 8.041], [2.381, 0.444, 13.336], [0.391, 6.689, 11.54], [6.638, 0.351, 10.747], [0.508, 5.311, 10.671], [4.595, 2.498, 13.748], [4.107, 4.621, 12.219], [6.397, 6.843, 10.406], [7.356, 6.778, 15.635], [2.201, 2.907, 12.578], [10.018, 4.873, 9.456], [6.342, 1.71, 7.432], [2.511, 9.424, 8.255], [1.383, 8.343, 5.746], [7.78, 9.013, 12.323], [2.467, 2.821, 7.193], [5.47, 8.047, 7.126], [5.261, 2.635, 6.616], [10.056, 4.821, 14.509], [9.355, 0.16, 6.382], [1.267, 4.969, 6.396], [10.402, 2.577, 6.307], [9.43, 6.233, 8.782], [3.481, 10.419, 5.597], [10.253, 1.352, 8.557], [1.55, 10.17, 9.366], [5.457, 6.425, 9.158], [2.72, 5.62, 6.076], [7.737, 4.106, 11.191], [8.826, 3.936, 10.038], [5.81, 1.96, 8.94], [5.433, 7.509, 11.492], [1.328, 1.521, 12.777], [7.583, 8.795, 5.797], [6.082, 9.27, 6.262], [5.846, 1.748, 10.528], [3.819, 3.024, 12.393], [9.154, 7.719, 9.356], [2.229, 6.995, 5.312], [9.282, 10.292, 10.428], [9.071, 9.065, 6.453], [2.196, 9.582, 5.027], [5.086, 10.079, 12.986], [1.453, 8.596, 7.352], [3.56, 4.339, 5.409], [7.642, 7.763, 9.932], [3.37, 10.364, 7.237], [10.372, 7.846, 10.483], [4.518, 7.212, 8.134], [3.714, 2.834, 6.096], [8.31, 1.066, 12.62], [9.619, 6.536, 12.56], [8.028, 10.409, 11.538], [8.988, 5.414, 13.514], [0.162, 1.705, 13.946], [0.198, 0.497, 9.911], [6.715, 2.903, 11.267], [3.457, 1.497, 5.166], [0.248, 9.847, 21.946], [3.752, 2.073, 22.155], [1.91, 8.723, 20.322], [9.054, 3.479, 20.338], [0.259, 8.727, 18.312], [7.251, 0.6, 23.535], [5.382, 3.473, 20.117], [7.247, 9.846, 21.948], [7.251, 0.978, 18.01], [9.179, 5.995, 20.031], [2.068, 3.471, 20.298], [5.499, 7.007, 23.966], [7.312, 4.918, 19.925], [3.75, 0.599, 23.534], [9.021, 2.337, 18.53], [7.33, 10.141, 19.818], [1.96, 7.564, 18.568], [1.999, 8.438, 22.431], [9.0, 3.191, 22.451], [8.998, 4.565, 23.92], [2.001, 1.75, 23.971], [9.154, 7.381, 18.477], [5.5, 8.437, 22.431], [0.247, 10.093, 19.806], [1.987, 2.262, 18.477], [5.689, 2.312, 18.422], [5.666, 7.464, 18.577], [3.728, 4.918, 19.847], [3.787, 10.415, 19.925], [7.248, 5.857, 23.545], [3.749, 5.858, 23.545], [2.07, 6.079, 20.053], [8.998, 7.006, 23.966], [5.498, 9.812, 23.898], [8.692, 6.885, 16.529], [1.997, 4.565, 23.92], [5.5, 3.189, 22.452], [3.34, 9.229, 18.375], [7.628, 5.908, 14.284], [9.004, 0.794, 19.95], [0.249, 5.856, 23.544], [1.659, 2.325, 16.401], [3.747, 4.597, 21.966], [0.25, 0.6, 23.534], [5.462, 5.992, 20.121], [0.227, 0.937, 18.06], [9.235, 2.665, 16.424], [0.248, 4.598, 21.964], [5.499, 4.565, 23.919], [7.25, 4.599, 21.965], [2.56, 7.845, 16.559], [0.25, 2.076, 22.155], [9.002, 9.81, 23.899], [1.998, 7.006, 23.964], [5.65, 0.782, 20.033], [3.749, 7.321, 22.149], [0.248, 7.32, 22.147], [9.0, 8.436, 22.431], [6.022, 6.234, 16.435], [3.942, 6.382, 18.165], [2.001, 3.189, 22.451], [9.0, 1.749, 23.973], [7.249, 7.32, 22.148], [7.251, 2.075, 22.156], [3.836, 1.424, 18.43], [3.056, 4.084, 18.006], [0.356, 4.887, 19.905], [5.502, 1.75, 23.973], [2.0, 9.812, 23.899], [0.419, 6.19, 18.123], [8.976, 8.72, 20.248], [3.744, 9.846, 21.946], [6.081, 0.736, 15.328], [8.898, 0.074, 15.63], [7.776, 2.188, 14.327], [0.05, 1.21, 15.916], [5.531, 8.752, 20.142], [1.765, 6.886, 12.387], [5.335, 3.354, 16.743], [2.99, 5.205, 15.084], [4.351, 5.026, 16.538], [7.116, 9.923, 16.375], [8.436, 4.11, 12.673], [0.241, 3.543, 18.413], [5.234, 8.827, 16.908], [4.157, 0.625, 14.295], [7.322, 6.457, 18.641], [7.398, 3.573, 18.445], [6.057, 8.434, 13.13], [3.378, 6.119, 13.254], [4.656, 7.309, 14.085], [3.281, 10.366, 15.891], [7.507, 8.898, 18.11], [0.802, 4.599, 16.229], [1.929, 0.798, 19.998]]}, "structure_after_r2SCAN": {"cell_angstrom": [10.5, 10.5, 29.0], "elements": "Si O O O O Si O Si O O O O O O O O Si O O O O Si Si O Si Si Si Si O O O O O O O O O Si O O O Si Si O O O Si O Si Si Si Si O O Si O O O O O O O Si Si O O Si Si O Si O O O O O O O Hf O O O O O O Hf Hf Hf Hf Hf Hf Hf O O Hf Hf Hf Hf Hf Hf Hf Hf Hf Hf O O O O O Hf O O O Hf O O Hf O O O O O O O O O O O O O Hf O O Hf O O O O O Hf O O O O O O O Nd Sn O O O O Sn Sn O O O Sn O O Sn Sn O O O Nd O", "tags": "00000110011001011111111110001000100000011011111001110100100101001111111022111212111212111222212111111221221221112122111222122212221122221112211211111111111111111111111", "positions_angstrom": [[9.438, 1.567, 7.163], [3.667, 6.087, 7.322], [10.252, 8.343, 5.542], [7.912, 2.169, 7.316], [0.241, 3.894, 8.444], [3.859, 9.397, 16.592], [7.239, 8.634, 14.925], [0.986, 3.529, 7.07], [6.335, 0.138, 7.077], [7.02, 5.557, 11.06], [4.439, 2.186, 11.135], [3.45, 8.221, 8.845], [4.907, 9.695, 5.185], [0.783, 1.342, 11.204], [9.073, 8.654, 8.041], [2.496, 0.707, 13.305], [0.548, 6.791, 11.415], [6.716, 0.424, 10.734], [0.691, 5.414, 10.558], [4.601, 2.833, 13.674], [4.187, 4.829, 12.006], [6.41, 6.884, 10.404], [7.565, 7.114, 15.499], [2.253, 3.126, 12.385], [10.1, 4.919, 9.458], [6.342, 1.71, 7.432], [2.511, 9.424, 8.255], [1.383, 8.343, 5.746], [7.878, 9.099, 12.265], [2.467, 2.821, 7.193], [5.47, 8.047, 7.126], [5.261, 2.635, 6.616], [10.08, 5.026, 14.532], [9.355, 0.16, 6.382], [1.267, 4.969, 6.396], [10.402, 2.577, 6.307], [9.43, 6.233, 8.782], [3.481, 10.419, 5.597], [10.253, 1.352, 8.557], [1.591, 10.192, 9.368], [5.459, 6.45, 9.178], [2.72, 5.62, 6.076], [7.794, 4.188, 11.222], [8.956, 4.011, 10.157], [5.837, 2.0, 8.938], [5.451, 7.568, 11.508], [1.434, 1.724, 12.655], [7.583, 8.795, 5.797], [6.082, 9.27, 6.262], [5.918, 1.819, 10.523], [3.874, 3.251, 12.262], [9.176, 7.728, 9.34], [2.229, 6.995, 5.312], [9.364, 10.311, 10.404], [9.071, 9.065, 6.453], [2.196, 9.582, 5.027], [5.152, 10.252, 12.928], [1.453, 8.596, 7.352], [3.56, 4.339, 5.409], [7.671, 7.784, 9.949], [3.37, 10.364, 7.237], [10.449, 7.917, 10.381], [4.518, 7.212, 8.134], [3.714, 2.834, 6.096], [8.477, 1.158, 12.525], [9.787, 6.598, 12.436], [8.132, 10.5, 11.49], [9.088, 5.604, 13.465], [0.276, 1.96, 13.833], [0.255, 0.532, 9.888], [6.804, 2.962, 11.263], [3.457, 1.497, 5.166], [0.54, 10.18, 21.745], [4.044, 2.406, 21.953], [2.164, 9.022, 20.136], [9.34, 3.805, 20.143], [0.528, 9.027, 18.117], [7.543, 0.934, 23.334], [5.67, 3.813, 19.898], [7.539, 10.179, 21.747], [7.52, 1.287, 17.813], [9.478, 6.313, 19.825], [2.368, 3.789, 20.1], [5.791, 7.34, 23.765], [7.596, 5.231, 19.726], [4.042, 0.932, 23.333], [9.305, 2.636, 18.343], [7.616, 10.462, 19.625], [2.225, 7.869, 18.374], [2.291, 8.771, 22.23], [9.292, 3.524, 22.249], [9.29, 4.898, 23.719], [2.293, 2.084, 23.769], [9.432, 7.689, 18.266], [5.792, 8.77, 22.229], [0.548, 10.389, 19.618], [2.28, 2.563, 18.285], [5.982, 2.654, 18.201], [5.941, 7.769, 18.402], [3.995, 5.241, 19.645], [4.103, 10.764, 19.737], [7.541, 6.19, 23.344], [4.041, 6.191, 23.344], [2.341, 6.396, 19.871], [9.291, 7.339, 23.765], [5.79, 10.145, 23.696], [8.926, 7.214, 16.346], [2.289, 4.898, 23.718], [5.792, 3.522, 22.25], [3.56, 9.572, 18.22], [7.746, 6.263, 14.128], [9.297, 1.103, 19.75], [0.541, 6.19, 23.343], [1.926, 2.613, 16.207], [4.039, 4.93, 21.764], [0.542, 0.934, 23.333], [5.727, 6.326, 19.933], [0.554, 1.208, 17.888], [9.55, 2.885, 16.282], [0.54, 4.932, 21.763], [5.791, 4.898, 23.718], [7.542, 4.932, 21.763], [2.825, 8.178, 16.386], [0.542, 2.408, 21.954], [9.294, 10.143, 23.698], [2.29, 7.34, 23.763], [5.958, 1.136, 19.847], [4.042, 7.654, 21.948], [0.54, 7.653, 21.946], [9.292, 8.769, 22.23], [6.256, 6.572, 16.341], [4.193, 6.713, 17.992], [2.293, 3.522, 22.25], [9.292, 2.082, 23.771], [7.541, 7.653, 21.947], [7.543, 2.408, 21.955], [4.135, 1.764, 18.246], [3.267, 4.436, 17.79], [0.642, 5.198, 19.697], [5.794, 2.083, 23.772], [2.292, 10.145, 23.698], [0.706, 6.471, 17.89], [9.26, 9.038, 20.056], [4.037, 10.179, 21.745], [6.332, 1.096, 15.164], [9.169, 0.322, 15.515], [8.19, 2.356, 14.253], [0.36, 1.412, 15.786], [5.804, 9.099, 19.95], [1.923, 7.071, 12.236], [5.578, 3.759, 16.591], [3.152, 5.473, 14.907], [4.546, 5.395, 16.336], [7.343, 10.253, 16.211], [8.46, 4.262, 12.725], [0.526, 3.831, 18.227], [5.478, 9.193, 16.783], [4.328, 0.948, 14.173], [7.605, 6.778, 18.486], [7.702, 3.887, 18.245], [6.154, 8.624, 13.066], [3.597, 6.384, 13.035], [4.81, 7.487, 14.07], [3.51, 10.73, 15.805], [7.77, 9.209, 17.928], [1.066, 4.823, 16.072], [2.225, 1.118, 19.821]]}, "notes_on_the_results": {"known_limit": "Where our DFT code holds a lanthanide's 4f shell in the core, it uses pslibrary's PAW files with an added f projector. That projector was set by agreement with VASP, so a repeat in VASP isn't wholly independent. "}, "run_times": ["melt and quench of 2 cells with the learned potential PET-MAD, 64 runs (167 atoms): 2,183 to 5,127 s each on 4 vCPUs (AMD EPYC, Intel Xeon).", "r²SCAN relaxation in our DFT code, 128 runs (167 atoms): 126 to 1,354 s each on 16 vCPUs (AMD EPYC, Intel Xeon).", "HSE06 single point in our DFT code, 3 runs (167 atoms): 932 to 1,155 s each on 16 vCPUs (Intel Xeon)."]}